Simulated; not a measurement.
{"material": "amorphous SiO₂/largely crystalline HfO₂ with an oxide layer of 75% In and 25% Ca", "family": "dipole layers between amorphous silica and largely crystalline hafnia", "design": {"dopant": "Ca", "codopant": "In", "share": 75}, "added_cations_1e14_per_cm2": {"Ca": 1.81, "In": 5.44}, "method": "Learned potentials made this structure. NEP89 quenched the two films, and PET-MAD relaxed them, and then, with every mass set to 25 u, melted the middle of the stack at 5000 K, held it at 3200 K for 4.5 ps, cooled it to 1400 K in 9 ps and then to 100 K, and relaxed it. r²SCAN at 500 eV (PAW, Γ point, dipole correction) then relaxed it for up to 12 steps, towards 0.12 eV/Å. Atoms tagged 0 stayed where the potentials put them, and those tagged 2 moved as one body. The undoped stacks' and crystalline oxides' values were calculated beforehand in the DFT code, with the same PAW files. A threshold shift is the vacuum step of a blank, which is the same stack with a layer of HfO₂, less this stack's.", "check_against_measurements": "This method missed its check: for six elements, differences between mean shifts were 0.32 V off, where 0.25 was allowed and predicting no change gives 0.44. That supports a large change's direction, and not its size. The other quantities are unchecked. No measured shift was compared for Ca. No measured shift was compared for In.", "limits": "There is no silicon channel, gate metal or fixed charge, and the layer was put at the interface by hand. The potentials have no explicit long-range electrostatics. PET-MAD's energies favour large dipoles more than r²SCAN's do, so it probably exaggerates differences between layers. The slab's free faces can set its gap. The melt's height is fixed by an assumed volume for each oxide, which the added thickness mostly repeats.", "note": "This is one small glass. Its step scatters from glass to glass by 0.6 to 1.2 V, depending on the layer, so only the mean of many is a prediction. A state's shares are as the DFT code divides it among the atoms, and another division would give other shares.", "zero_of_the_shifts": "The blank only adds HfO₂ to HfO₂, which should shift nothing, yet its vacuum step lies 0.26 ± 0.05 V from that of the stack with no layer, for an unknown cause. So the zero of these shifts is unsure by about that much, and those from the blank were mostly more negative than the measured ones.", "threshold_shift_of_all_cells_V": {"mean": -0.485, "standard_error": 0.079, "cells": 127, "mean_from_the_stack_with_no_layer": -0.219}, "r2SCAN": {"vacuum_step_hafnia_less_silica_eV": -1.539, "slab_gap_eV": 2.487, "highest_filled_state_shares": {"O": 0.95, "Si": 0.03, "Hf": 0.0, "In": 0.01, "Ca": 0.0}, "lowest_empty_state_shares": {"O": 0.51, "Si": 0.01, "Hf": 0.04, "In": 0.43, "Ca": 0.02}, "threshold_shift_V": -0.46, "largest_force_left_eV_per_angstrom": 0.109, "dopants": {"Ca": {"effective_coordination_number": 4.36, "oxygen_bond_angstrom": 2.357, "share_of_its_oxygens_on_Si": 0.3, "share_of_its_oxygens_on_Hf": 0.5}, "In": {"effective_coordination_number": 4.49, "oxygen_bond_angstrom": 2.11, "share_of_its_oxygens_on_Si": 0.21, "share_of_its_oxygens_on_Hf": 0.63}}, "Si_O_Si_bridges": 45, "oxygens_on_one_Si": 6, "O_O_bonds": 0}, "HSE06_on_that_structure": {"vacuum_step_hafnia_less_silica_eV": -1.618, "slab_gap_eV": 3.552}, "structure_from_the_learned_potentials": {"cell_angstrom": [10.5, 10.5, 29.0], "elements": "O O O O Si O O Si O O O Si O O Si O O Si O O O O O O O O O O Si O Si O Si O O Si O Si O O O O Si O Si O O Si O O Si Si Si O O Si O O O O O Si Si O Si Si O Si Si Si O O O O O O O O O O O Hf Hf O Hf Hf O O O O O O O O O O O O O Hf O Hf O Hf O O O Hf O O O O Hf O O O O O Hf O Hf O Hf Hf Hf Hf Hf Hf Hf Hf O O O Hf Hf O O Hf O O O Hf O Hf O In In O O O O Ca O O O In O O In O Ca In In", "tags": "1011110101001111001100110100100110001000100101010101011100000001010010011121111122212121112221212222221212111222111122121121111121221222222211121111111111111111111", "positions_angstrom": [[1.265, 2.021, 9.851], [8.316, 8.392, 5.505], [3.38, 1.746, 13.296], [1.574, 10.441, 12.571], [0.636, 3.232, 10.661], [8.952, 4.672, 12.703], [6.318, 6.711, 5.326], [4.338, 1.691, 12.001], [1.421, 1.264, 5.58], [6.626, 0.695, 10.232], [6.534, 1.057, 6.005], [5.37, 5.598, 6.018], [4.993, 9.068, 10.078], [4.117, 5.123, 9.763], [8.659, 8.725, 11.541], [0.202, 2.836, 12.188], [9.181, 1.003, 5.646], [1.27, 0.757, 8.877], [7.864, 9.965, 12.311], [8.17, 2.107, 11.962], [0.269, 9.429, 5.781], [5.67, 9.144, 5.813], [8.221, 7.346, 12.345], [3.354, 7.434, 9.184], [2.613, 5.385, 7.621], [6.695, 5.261, 11.669], [7.86, 4.992, 8.182], [8.038, 2.604, 7.363], [3.458, 4.437, 11.084], [3.978, 0.631, 5.781], [2.709, 4.539, 6.237], [8.956, 5.992, 10.292], [3.847, 8.063, 10.626], [3.137, 3.019, 6.534], [5.168, 0.045, 8.078], [8.206, 8.943, 8.405], [1.102, 9.997, 9.834], [0.126, 0.5, 6.164], [1.202, 4.577, 5.644], [2.591, 0.856, 7.95], [1.848, 4.293, 10.798], [9.595, 8.329, 7.826], [6.825, 8.054, 6.087], [4.385, 3.128, 11.277], [2.78, 1.459, 6.449], [4.039, 0.78, 10.656], [8.992, 4.563, 5.843], [8.189, 5.777, 11.733], [10.44, 6.802, 5.852], [7.628, 1.784, 18.131], [10.389, 5.257, 6.325], [1.218, 9.46, 11.376], [3.793, 6.082, 8.462], [10.249, 8.808, 11.681], [9.772, 3.669, 9.892], [7.147, 0.869, 11.769], [3.939, 5.173, 5.349], [8.042, 10.459, 7.84], [7.034, 8.044, 7.716], [0.086, 0.824, 7.776], [4.993, 6.322, 7.418], [9.786, 8.22, 6.211], [7.77, 4.099, 6.833], [8.188, 8.82, 9.999], [9.235, 4.966, 9.052], [5.186, 0.086, 9.702], [6.305, 4.276, 6.174], [5.329, 0.082, 6.455], [9.201, 3.047, 12.818], [7.97, 1.132, 6.728], [10.423, 5.112, 7.96], [2.415, 8.399, 11.304], [2.302, 7.423, 16.733], [1.299, 2.022, 15.165], [5.74, 7.051, 23.62], [9.763, 7.021, 20.005], [7.359, 5.496, 17.598], [4.665, 3.51, 19.884], [8.916, 7.047, 15.962], [7.143, 10.447, 19.774], [8.502, 1.799, 21.857], [1.782, 8.796, 23.246], [4.369, 0.048, 22.147], [5.794, 1.183, 12.625], [9.616, 3.549, 22.147], [6.144, 5.228, 19.586], [5.781, 5.294, 21.664], [10.047, 5.678, 17.839], [1.841, 10.186, 19.099], [7.11, 7.056, 19.723], [8.182, 7.045, 23.672], [2.93, 0.047, 23.67], [3.253, 5.298, 21.858], [7.1, 3.746, 15.54], [0.489, 7.049, 23.618], [2.274, 5.035, 18.526], [5.74, 3.547, 23.621], [0.532, 8.795, 21.661], [2.93, 3.547, 23.674], [1.782, 5.297, 23.246], [8.181, 0.046, 23.67], [7.034, 8.796, 23.247], [4.806, 5.523, 18.0], [1.782, 1.795, 23.246], [1.797, 7.219, 19.633], [0.53, 5.298, 21.66], [9.847, 0.066, 19.977], [0.557, 8.778, 19.592], [4.593, 7.062, 20.07], [3.253, 1.798, 21.857], [8.504, 8.796, 21.857], [8.502, 5.298, 21.856], [8.489, 7.102, 18.222], [3.273, 0.039, 16.074], [6.025, 6.698, 14.752], [9.84, 8.756, 17.996], [8.181, 3.549, 23.674], [5.78, 1.789, 21.664], [3.326, 6.93, 18.359], [0.53, 1.788, 21.662], [2.202, 0.44, 14.428], [4.628, 0.132, 19.93], [7.033, 1.795, 23.248], [5.87, 8.791, 19.525], [3.523, 0.185, 18.029], [0.607, 5.366, 19.513], [0.669, 1.64, 19.371], [10.023, 1.162, 15.617], [4.367, 3.548, 22.15], [6.182, 1.904, 19.602], [2.93, 7.047, 23.671], [5.781, 8.795, 21.664], [4.371, 8.763, 18.113], [9.619, 0.048, 22.145], [7.033, 5.297, 23.248], [3.253, 8.797, 21.857], [0.49, 3.549, 23.616], [4.368, 7.049, 22.147], [5.74, 0.048, 23.62], [0.489, 0.047, 23.618], [10.441, 3.472, 19.843], [8.467, 10.436, 18.248], [9.195, 2.553, 14.359], [9.619, 7.048, 22.145], [5.06, 1.715, 17.71], [0.513, 6.843, 16.156], [3.624, 3.563, 17.923], [3.985, 3.982, 15.896], [0.332, 5.0, 15.229], [3.492, 5.056, 12.608], [7.239, 8.775, 17.797], [2.262, 3.891, 14.325], [10.172, 1.236, 17.643], [7.2, 3.623, 19.898], [2.407, 1.991, 18.466], [5.678, 5.214, 16.112], [0.39, 10.072, 15.031], [8.042, 0.292, 15.978], [5.316, 6.013, 12.947], [4.678, 7.46, 11.811], [7.503, 8.47, 15.051], [6.67, 1.9, 16.302], [8.89, 4.801, 15.965]]}, "structure_after_r2SCAN": {"cell_angstrom": [10.5, 10.5, 29.0], "elements": "O O O O Si O O Si O O O Si O O Si O O Si O O O O O O O O O O Si O Si O Si O O Si O Si O O O O Si O Si O O Si O O Si Si Si O O Si O O O O O Si Si O Si Si O Si Si Si O O O O O O O O O O O Hf Hf O Hf Hf O O O O O O O O O O O O O Hf O Hf O Hf O O O Hf O O O O Hf O O O O O Hf O Hf O Hf Hf Hf Hf Hf Hf Hf Hf O O O Hf Hf O O Hf O O O Hf O Hf O In In O O O O Ca O O O In O O In O Ca In In", "tags": "1011110101001111001100110100100110001000100101010101011100000001010010011121111122212121112221212222221212111222111122121121111121221222222211121111111111111111111", "positions_angstrom": [[1.19, 1.917, 9.948], [8.316, 8.392, 5.505], [3.358, 1.704, 13.16], [1.368, 10.637, 12.302], [0.622, 3.244, 10.592], [8.764, 4.71, 12.661], [6.318, 6.711, 5.326], [4.364, 1.672, 11.927], [1.421, 1.264, 5.58], [6.644, 0.671, 10.203], [6.534, 1.057, 6.005], [5.37, 5.598, 6.018], [5.03, 8.997, 10.015], [4.203, 5.074, 9.68], [8.65, 8.736, 11.512], [0.217, 3.046, 12.163], [9.181, 1.003, 5.646], [1.27, 0.757, 8.877], [7.902, 10.003, 12.282], [8.236, 2.112, 11.843], [0.269, 9.429, 5.781], [5.67, 9.144, 5.813], [8.156, 7.374, 12.292], [3.309, 7.371, 9.273], [2.613, 5.385, 7.621], [6.644, 5.353, 11.378], [7.86, 4.992, 8.182], [8.038, 2.604, 7.363], [3.451, 4.369, 10.922], [3.978, 0.631, 5.781], [2.709, 4.539, 6.237], [9.027, 6.017, 10.274], [3.841, 8.089, 10.659], [3.137, 3.019, 6.534], [5.168, 0.045, 8.078], [8.206, 8.943, 8.405], [1.096, 9.894, 9.683], [0.126, 0.5, 6.164], [1.202, 4.577, 5.644], [2.591, 0.856, 7.95], [1.868, 4.257, 10.536], [9.595, 8.329, 7.826], [6.825, 8.054, 6.087], [4.403, 3.086, 11.163], [2.78, 1.459, 6.449], [4.07, 0.702, 10.637], [8.992, 4.563, 5.843], [8.125, 5.84, 11.63], [10.44, 6.802, 5.852], [7.481, 1.675, 17.686], [10.389, 5.257, 6.325], [1.161, 9.473, 11.25], [3.793, 6.082, 8.462], [10.244, 8.734, 11.604], [9.738, 3.638, 9.852], [7.183, 0.892, 11.716], [3.939, 5.173, 5.349], [8.042, 10.459, 7.84], [7.034, 8.044, 7.716], [0.086, 0.824, 7.776], [4.993, 6.322, 7.418], [9.786, 8.22, 6.211], [7.77, 4.099, 6.833], [8.154, 8.83, 9.991], [9.235, 4.966, 9.052], [5.219, 0.028, 9.682], [6.305, 4.276, 6.174], [5.329, 0.082, 6.455], [9.173, 3.124, 12.713], [7.97, 1.132, 6.728], [10.423, 5.112, 7.96], [2.427, 8.5, 11.344], [2.058, 7.45, 16.382], [1.184, 1.903, 14.92], [5.553, 6.936, 23.16], [9.579, 6.91, 19.537], [7.175, 5.364, 17.254], [4.488, 3.401, 19.441], [8.674, 6.979, 15.55], [6.962, 10.34, 19.338], [8.316, 1.684, 21.397], [1.596, 8.681, 22.786], [4.182, -0.068, 21.686], [5.844, 1.246, 12.585], [9.43, 3.434, 21.686], [5.97, 5.136, 19.143], [5.594, 5.179, 21.204], [9.87, 5.581, 17.356], [1.67, 10.063, 18.665], [6.938, 6.969, 19.302], [7.995, 6.93, 23.212], [2.743, -0.068, 23.21], [3.067, 5.183, 21.398], [6.974, 3.68, 15.112], [0.302, 6.934, 23.158], [2.078, 4.925, 18.04], [5.553, 3.432, 23.161], [0.346, 8.68, 21.201], [2.744, 3.432, 23.214], [1.595, 5.182, 22.786], [7.995, -0.069, 23.21], [6.848, 8.681, 22.787], [4.604, 5.425, 17.588], [1.596, 1.68, 22.786], [1.619, 7.087, 19.224], [0.344, 5.183, 21.2], [9.667, -0.071, 19.532], [0.387, 8.65, 19.13], [4.412, 6.951, 19.622], [3.066, 1.683, 21.397], [8.318, 8.681, 21.397], [8.315, 5.183, 21.396], [8.307, 6.974, 17.78], [3.299, -0.104, 15.686], [5.872, 6.627, 14.526], [9.673, 8.642, 17.524], [7.994, 3.434, 23.213], [5.594, 1.674, 21.204], [3.125, 6.832, 17.923], [0.343, 1.673, 21.202], [2.124, 0.37, 14.175], [4.447, 0.02, 19.491], [6.846, 1.68, 22.788], [5.7, 8.664, 19.081], [3.378, 0.076, 17.652], [0.419, 5.25, 19.025], [0.515, 1.517, 18.963], [9.905, 0.982, 15.287], [4.181, 3.433, 21.69], [6.028, 1.811, 19.157], [2.744, 6.932, 23.211], [5.594, 8.68, 21.203], [4.207, 8.646, 17.697], [9.432, -0.067, 21.685], [6.847, 5.182, 22.788], [3.066, 8.682, 21.396], [0.303, 3.434, 23.156], [4.182, 6.934, 21.687], [5.554, -0.067, 23.159], [0.303, -0.068, 23.158], [10.281, 3.353, 19.376], [8.287, 10.324, 17.836], [9.171, 2.627, 14.248], [9.432, 6.933, 21.684], [4.914, 1.618, 17.296], [0.277, 7.008, 15.657], [3.451, 3.446, 17.508], [3.87, 3.849, 15.502], [0.244, 5.133, 14.753], [3.407, 5.025, 12.412], [7.056, 8.67, 17.341], [2.077, 3.861, 14.07], [10.013, 1.09, 17.255], [7.022, 3.517, 19.465], [2.231, 1.876, 18.044], [5.554, 5.07, 15.775], [0.354, 9.894, 14.767], [7.908, 0.203, 15.542], [5.246, 5.92, 12.73], [4.634, 7.587, 11.926], [7.185, 8.443, 14.814], [6.52, 1.829, 15.855], [8.814, 4.743, 15.463]]}, "run_times": ["melt and quench of 2 cells with the learned potential PET-MAD, 64 runs (163 atoms): 2,152 to 5,158 s each on 4 vCPUs (AMD EPYC, Intel Xeon).", "r²SCAN relaxation, 127 runs (163 atoms): 127 to 1,056 s each on 16 vCPUs (AMD EPYC, Intel Xeon).", "HSE06 single point, 4 runs (163 atoms): 449 to 488 s each on 16 vCPUs (AMD EPYC)."]}